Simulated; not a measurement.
{"material": "amorphous Sb₁₈Se₅₃S₂₉", "nominal_atomic_percent": {"S": 29.0, "Sb": 18.0, "Se": 53.0}, "how_its_cells_were_made": "A learned potential (a NEP) cooled 6 melts of about 100 atoms (starting temperature 1200 K) at 0.7 K/ps, under 0.3 GPa, and another, PET-MAD, annealed them. VASP, in r²SCAN+rVV10 without spin, then relaxed each glass's atoms and volume at 0 K. The melts were cooled under a load, which was chosen to bring six trial glasses near their measured densities. So fast a quench leaves more disorder than a real glass has, and the composition may really crystallise or unmix.", "cell": "Number 5 of 6. One cell's values scatter about the glass's.", "atoms_in_the_cell": {"S": 29, "Sb": 18, "Se": 53}, "structure": {"method": "A learned potential's quench, last relaxed in r²SCAN+rVV10 by our DFT code.", "cubic_cell_side_angstrom": 14.363, "positions_angstrom": {"S": [[6.96, 10.12, 14.36], [5.75, 4.29, 4.59], [0.95, 9.48, 1.86], [1.0, 9.46, 12.4], [9.62, 13.31, 11.54], [11.1, 4.23, 13.17], [2.18, 2.63, 14.12], [14.0, 7.98, 4.93], [13.25, 3.65, 10.52], [2.3, 13.11, 12.79], [6.06, 11.54, 1.17], [0.97, 12.63, 14.25], [10.19, 12.04, 4.53], [3.8, 9.28, 14.23], [8.06, 10.75, 6.8], [3.77, 10.06, 10.37], [5.66, 8.48, 0.23], [5.58, 3.49, 13.45], [11.27, 8.44, 11.58], [1.38, 8.04, 9.05], [2.76, 9.7, 5.19], [9.12, 2.99, 3.99], [6.46, 0.37, 10.52], [12.99, 10.77, 9.84], [7.54, 0.84, 1.73], [11.63, 5.13, 2.34], [8.99, 8.76, 6.77], [11.45, 9.92, 12.89], [10.24, 14.22, 8.59]], "Sb": [[11.22, 6.33, 0.14], [10.62, 1.19, 11.87], [6.32, 1.9, 4.57], [5.4, 1.36, 8.47], [4.12, 2.67, 11.61], [1.55, 4.43, 9.16], [1.3, 10.43, 10.2], [0.67, 10.58, 4.04], [9.18, 2.68, 1.42], [4.63, 13.03, 5.62], [3.81, 4.36, 0.51], [14.35, 7.29, 2.58], [3.18, 8.34, 12.01], [6.98, 0.31, 13.79], [8.0, 5.14, 3.91], [4.25, 8.91, 3.22], [13.54, 3.95, 13.04], [1.91, 7.25, 5.78]], "Se": [[6.66, 10.15, 8.38], [12.26, 5.0, 7.16], [14.11, 1.61, 10.63], [12.42, 7.17, 7.97], [6.26, 10.79, 3.25], [9.66, 14.12, 5.06], [2.64, 4.83, 11.54], [1.35, 13.1, 10.82], [0.2, 13.93, 4.03], [1.66, 1.85, 9.14], [3.97, 2.72, 2.57], [5.95, 3.51, 9.96], [2.67, 6.35, 3.53], [8.46, 2.26, 12.88], [8.01, 5.65, 11.89], [0.28, 2.85, 4.87], [12.64, 3.23, 1.83], [9.69, 5.25, 10.4], [14.29, 0.09, 0.69], [1.16, 12.31, 7.26], [7.72, 8.1, 11.76], [4.77, 7.76, 6.96], [2.08, 12.73, 3.34], [11.66, 0.85, 5.49], [3.42, 12.6, 7.9], [5.13, 5.68, 8.09], [8.91, 4.12, 6.88], [5.54, 12.74, 10.76], [12.59, 11.64, 11.7], [6.01, 7.99, 4.94], [8.52, 5.83, 8.37], [8.96, 12.91, 13.59], [3.05, 1.05, 1.11], [9.94, 1.89, 9.45], [10.77, 8.66, 5.58], [13.71, 6.49, 13.68], [7.78, 4.87, 1.27], [9.86, 11.74, 2.38], [7.58, 1.91, 7.01], [10.14, 7.97, 3.31], [12.03, 13.98, 0.2], [12.2, 14.23, 7.63], [0.7, 0.05, 6.32], [7.28, 11.2, 10.44], [0.48, 3.52, 2.63], [13.9, 7.17, 9.84], [0.17, 4.64, 6.39], [3.48, 4.2, 7.28], [3.92, 1.19, 5.45], [9.4, 8.7, 10.32], [12.0, 8.79, 2.14], [6.76, 13.55, 6.99], [11.94, 11.83, 1.34]]}}, "density": {"method": "The volume that VASP's r²SCAN+rVV10 gave after the learned potential's quench.", "known_error": "It was about 4% under the measured density in 32 chalcogenide glasses and films.", "g_per_cm3": 4.09}, "thermal_conductivity": {"method": "Calculated by the harmonic theory of Allen and Feldman, in r²SCAN+rVV10 without spin, by our plane-wave PAW DFT code. That relaxed the cell's atoms again at its volume, to 0.003 eV/Å, and found its force constants by perturbation theory, at 300 eV and Γ. They were interpolated to 4×4×4 wavevectors. The long-ranged forces of the Born charges are left out in this cell, where the filled and empty levels at that k-point, which may be a defect's, lie within 0.5 eV, and the levels there are smeared by 0.05 eV. A mode's diffusivity sums its couplings to the others by the heat flux, and we gave that sum's delta function a Gaussian's standard deviation of 0.39 meV, which is four spacings of the lower half of the modes. The modes have Bose–Einstein statistics, and the structure is frozen at every temperature. Anharmonicity, the long free paths of sound waves, any electrons' heat and a film's interfaces are left out.", "known_error": "It usually reads low, and it failed its check on changes. For about 35 chalcogenide glasses and films at room temperature, it gave a median of about 0.75 of the measured value, and 0.6 to 1.15 for eight in ten. Most bulk selenides read about 0.7, as did Ge₂Sb₂Te₅, the best-measured film, while one laboratory's films and two Te-rich glasses mostly read high. It followed the changes among bulk Ge–Ga–Se glasses, but among like tellurides it did worse than assuming none. Other temperatures are unchecked, and many such glasses soften or crystallise below 600 K.", "cautions": ["Some of these results are doubtful; see the notes after them."], "at_300_k_w_per_m_k": 0.136, "along_x_y_and_z_at_300_k_w_per_m_k": [0.119, 0.127, 0.162], "by_temperature_w_per_m_k": {"100 K": 0.127, "150 K": 0.132, "200 K": 0.134, "250 K": 0.135, "300 K": 0.136, "400 K": 0.137, "500 K": 0.137, "600 K": 0.137}, "notes_on_the_results": {"cautions": ["In this cell, some interpolated modes away from Γ are imaginary, and are left out."]}}, "run_times": ["r²SCAN+rVV10 relaxation, perturbation theory and Allen–Feldman sums in our DFT code (100 atoms): 1,088 s on 16 vCPUs (AMD EPYC)."]}